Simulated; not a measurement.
{"formula": "HfNiPtAl", "space_group": "F-43m", "property": "relaxed structure and formation energy", "method": {"name": "r²SCAN", "program": "dft", "known_error": "On alloys and other crystals with few anions or none in our tests, it missed measured formation enthalpies by 0.05 eV per atom and volumes by 1.5% on average. Its competing phases and elements may have used any of our builds. Put on one zero, their energies agreed within 0.13 meV per atom in nine of ten, but about one magnetic run in fifty ended in another state."}, "notes": ["A learned potential took the relaxation's first steps, and DFT finished it. No distortion of lower symmetry was looked for, except any that an order of spins or orbitals brings, so the crystal may be unstable against one.", "The values with spin–orbit coupling rest on a further run, with no atom moved. All the others leave it out.", "The hull is built from a list of measured and predicted phases of these elements, in the same method. Most of those were relaxed by a learned potential and then loosely by DFT, which in a few left the potential's cell as it was.", "In our tests the cohesive energies of 22 transition metals missed by 0.4 eV per atom on average, and a compound carries its elements' errors in proportion.", "The states at the Fermi level are averaged over about 0.1 eV.", "The formation energy is relative to hcp Hf, ferromagnetic fcc Ni, fcc Pt and fcc Al.", "Our list of phases has no other structure of this formula, so none was compared."], "values": {"formation_energy_eV_per_atom": -0.864, "energy_above_hull_meV_per_atom": 85, "cohesive_energy_eV_per_atom": 5.94, "band_gap_eV": 0.0, "states_at_fermi_level_per_eV_per_atom": 0.58, "unenhanced_sommerfeld_coefficient_mJ_per_K2_per_mol_of_atoms": 1.36, "density_g_per_cm3": 12.5, "volume_Å3_per_atom": 15.25, "magnetic_order": "none", "formation_energy_with_spin_orbit_eV_per_atom": -0.862, "band_gap_with_spin_orbit_eV": 0.0, "states_at_fermi_level_with_spin_orbit_per_eV_per_atom": 0.58, "dimensions_of_bonding": 3, "is_polar": false, "nearest_neighbours_Å": {"Hf–Ni": 2.71, "Ni–Al": 2.71, "Pt–Al": 2.71}, "neighbours": {"Hf": "4 Ni at 2.71 Å, 4 Pt at 2.71 Å and 6 Al at 3.12 Å", "Ni": "4 Hf at 2.71 Å, 4 Al at 2.71 Å and 6 Pt at 3.12 Å", "Pt": "4 Al at 2.71 Å, 4 Hf at 2.71 Å and 6 Ni at 3.12 Å", "Al": "4 Ni at 2.71 Å, 4 Pt at 2.71 Å and 6 Hf at 3.12 Å"}, "lowest_mixture_of_other_formulas": [{"formula": "NiAl", "space_group": "Pm-3m", "share_of_atoms": 0.5, "formation_energy_eV_per_atom": -0.676, "structure_is_from": "the Materials Project"}, {"formula": "HfPt", "space_group": "Cmcm", "share_of_atoms": 0.5, "formation_energy_eV_per_atom": -1.221, "structure_is_from": "the Materials Project"}], "energy_above_that_mixture_meV_per_atom": 85}, "structure": {"cell": {"a": 6.249}, "sites": [["Hf", "4a", 0, 0, 0], ["Ni", "4c", 0.25, 0.25, 0.25], ["Pt", "4d", 0.75, 0.75, 0.75], ["Al", "4b", 0.5, 0.5, 0.5]], "relaxed_in": "r²SCAN", "before_relaxation": {"source": "a calculated one from the Open Quantum Materials Database", "space_group": "F-43m", "cell": {"a": 6.283}, "sites": [["Hf", "4a", 0, 0, 0], ["Ni", "4c", 0.25, 0.25, 0.25], ["Pt", "4d", 0.75, 0.75, 0.75], ["Al", "4b", 0.5, 0.5, 0.5]]}}, "notes_on_the_results": {"notes": ["No lower state came from starting with parallel or opposed spins. The first, coarse run had moments, which died in the relaxation."]}, "run_times": {"relaxation_and_ground_state": ["The learned potential PET-OMat, first guess at the structure, which DFT may not use (4 atoms): 10 s on 4 vCPUs (AMD EPYC).", "r²SCAN single point, 7 runs: from 5 s (4 atoms, 8×8×8 k-mesh, light settings) to 20 s (8 atoms, 256 k-points, spin-polarised, light settings) on 4 vCPUs, summing to 75 s.", "r²SCAN relaxation, 3 runs (4 atoms, 4 steps): from 12 s (9×9×9 k-mesh, spin-polarised) to 16 s (15×15×15 k-mesh) on 4 vCPUs, summing to 41 s.", "r²SCAN single point with band energies (4 atoms, 9×9×9 k-mesh, bands at 132 k-points): 10 s on 4 vCPUs (AMD EPYC).", "r²SCAN single point with density of states (4 atoms, 13×13×13 k-mesh): 16 s on 4 vCPUs (Intel Xeon).", "r²SCAN+SOC single point with density of states (4 atoms, 13×13×13 k-mesh): 10 s on 16 vCPUs (AMD EPYC).", "Together these used 13 vCPU-minutes."]}}